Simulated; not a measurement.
{"formula": "KInBrCl", "space_group": "P4mm", "property": "relaxed structure and formation energy", "method": {"name": "r²SCAN+rVV10", "program": "dft"}, "notes": ["A learned potential took the relaxation's first steps, and DFT finished it. No distortion of lower symmetry was looked for, except any that an order of spins or orbitals brings, so the crystal may be unstable against one.", "The hull is built from a list of measured and predicted phases of these elements, in the same method. Most of those were relaxed by a learned potential and then loosely by DFT, which in a few left the potential's cell as it was.", "The formation energy is relative to bcc K, fcc In, solid Br₂ and Cl₂ molecules.", "Our list of phases has no other structure of this formula, so none was compared.", "The gap of a halide in r²SCAN+rVV10 is typically 25 to 35% too narrow, by our tests."], "values": {"formation_energy_eV_per_atom": -1.464, "energy_above_hull_meV_per_atom": 56, "cohesive_energy_eV_per_atom": 3.06, "band_gap_eV": 1.7, "gap_is_direct": true, "least_direct_gap_eV": 1.7, "density_g_per_cm3": 3.38, "volume_Å3_per_atom": 33.09, "magnetic_order": "none", "dimensions_of_bonding": 3, "is_polar": true, "nearest_neighbours_Å": {"In–Cl": 2.84, "K–Br": 3.19}, "neighbours": {"K": "2 Br at 3.19 and 3.30 Å and 4 Cl at 3.23 Å [KBr₂Cl₄ octahedron, angles 81 to 99°]", "In": "1 Cl at 2.84 Å and 4 Br at 3.20 Å [InClBr₄ square pyramid]", "Br": "2 K at 3.19 and 3.30 Å and 4 In at 3.20 Å", "Cl": "1 In at 2.84 Å and 4 K at 3.23 Å"}, "lowest_mixture_of_other_formulas": [{"formula": "K3InCl6", "space_group": "P2_1/c", "share_of_atoms": 0.417, "formation_energy_eV_per_atom": -2.017, "structure_is_from": "the Materials Project"}, {"formula": "InBr", "space_group": "Cmcm", "share_of_atoms": 0.25, "formation_energy_eV_per_atom": -0.741, "structure_is_from": "the Materials Project"}, {"formula": "KBr", "space_group": "Fm-3m", "share_of_atoms": 0.25, "formation_energy_eV_per_atom": -1.979, "structure_is_from": "the Materials Project"}, {"formula": "In", "share_of_atoms": 0.083}], "energy_above_that_mixture_meV_per_atom": 56}, "structure": {"cell": {"a": 4.517, "c": 6.487}, "sites": [["K", "1a", 0, 0, 0], ["In", "1b", 0.5, 0.5, 0.5147], ["Br", "1a", 0, 0, 0.4912], ["Cl", "1b", 0.5, 0.5, 0.0761]], "relaxed_in": "r²SCAN+rVV10", "before_relaxation": {"source": "a calculated one from the Alexandria database", "space_group": "P4mm", "cell": {"a": 4.635, "c": 6.605}, "sites": [["K", "1a", 0, 0, 0], ["In", "1b", 0.5, 0.5, 0.489], ["Br", "1a", 0, 0, 0.4975], ["Cl", "1b", 0.5, 0.5, 0.0326]]}}, "notes_on_the_results": {"notes": ["Through its 4 Br and 1 Cl, In shares edges with 4 In, and corners with 4 In (In–Br–In 175°). That count leaves out K.", "No moments survive from a start with parallel spins.", "The band gap is direct, at R."], "on_the_method": {"known_error": "On compounds with a large volume per atom in our tests, it missed measured formation enthalpies by 0.06 eV per atom and volumes by 1.7% on average. Its competing phases and elements may have used any of our builds. Put on one zero, their energies agreed within 0.13 meV per atom in nine of ten, but about one magnetic run in fifty ended in another state."}}, "run_times": {"relaxation_and_ground_state": ["The learned potential PET-MAD, first guess at the structure, which DFT may not use (4 atoms): 8 s on 4 vCPUs (AMD EPYC).", "r²SCAN+rVV10 single point, 2 runs (4 atoms): 9 s (256 k-points) and 12 s (64 k-points, spin-polarised) on 4 vCPUs (Intel Xeon).", "r²SCAN+rVV10 relaxation (4 atoms, 64 k-points, 6 steps): 10 s on 4 vCPUs (Intel Xeon).", "r²SCAN+rVV10 single point with band energies, 2 runs (4 atoms, 64 k-points): 6 s (bands at 12 k-points) and 14 s (bands at 66 k-points) on 4 vCPUs (Intel Xeon).", "Together these used 3.9 vCPU-minutes."]}}